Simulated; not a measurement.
{"formula": "CaLaPt2", "space_group": "Amm2", "property": "electron–phonon coupling and superconductivity", "method": {"name": "Harmonic phonons and their coupling to the electrons by linear response in PBEsol, with spin–orbit coupling, and then the isotropic Eliashberg equations, with an assumed μ* of 0.13, the conventional value (arXiv:cond-mat/9604124), which we take at the phonons' root mean square energy", "program": "dft", "known_error": "In our tests on 11 heavy superconductors it gave 0.4 to 3.4 times the measured transition temperatures, and typically 0.8 times."}, "notes": ["The mesh of phonons stands for a supercell 12 Å wide. The electrons' smearing of 0.4 eV, with which the phonons were calculated, can hide a weak charge-density wave. For the sums over the Fermi surface, the phonons and their coupling were interpolated onto a much denser mesh.", "A transition temperature of zero means that none was found down to 0.1 K.", "It's in PBEsol since we don't run r²SCAN's linear response with spin–orbit coupling."], "caution": "Some of these results are doubtful; see the notes after them.", "structure": {"cell": {"a": 4.428, "b": 3.989, "c": 10.883}, "sites": [["Ca", "2a", 0, 0, 0], ["La", "2b", 0.5, 0, 0.28], ["Pt", "2a", 0, 0, 0.7208], ["Pt", "2b", 0.5, 0, 0.5541]], "relaxed_in": "r²SCAN", "starting_structure": "a calculated one from the Alexandria database"}, "values": {"electron_phonon_coupling_lambda": 0.28, "lambda_by_the_element_that_moves": {"Ca": 0.03, "La": 0.08, "Pt": 0.17}, "three_lowest_branches_share_of_lambda_percent": 35, "most_strongly_coupled_share_of_the_zone_that_gives_half_of_lambda_percent": 45, "superconducting_temperature_K": 0.0, "superconducting_temperature_at_other_mu_star_K": {"0.10": 0, "0.16": 0}, "superconducting_temperature_anisotropic_K": 0.0, "sommerfeld_coefficient_with_phonon_enhancement_mJ_per_K2_per_mol_of_formula_units": 6.3, "states_of_both_spins_at_fermi_level_per_eV_per_atom": 0.52, "plasma_energy_eV": 4.0, "root_mean_square_fermi_speed_1e6_m_per_s": 0.52, "coupling_weighted_logarithmic_mean_phonon_energy_meV": 9.5, "coupling_weighted_root_mean_square_phonon_energy_meV": 12, "lambda_times_mean_square_phonon_energy_meV2": 37, "phonon_energy_below_which_half_of_lambda_lies_meV": 9.8, "highest_phonon_energy_meV": 26}, "ground_state": {"method": "r²SCAN", "program": "dft", "energy_above_hull_meV_per_atom": 0, "magnetic_order": "none"}, "notes_on_the_results": {"notes": ["The values aren't for the structure given, but for the one to which it relaxes again in PBEsol without spin–orbit coupling, where its volume is 3.3% smaller.", "With an eighth of the points on the mesh for the Fermi surface, λ comes out within 1%. The full mesh's density of states is within 3% of the converged one. The phonons' own mesh wasn't refined. The phonons were calculated directly at none of the wavevectors that would double the primitive cell, so an instability there could be missed."]}, "run_times": {"this_property": ["PBEsol single point (4 atoms, 120 k-points): 6 s on 4 vCPUs (Intel Xeon).", "PBEsol relaxation (4 atoms, 420 k-points, 6 steps): 23 s on 4 vCPUs (Intel Xeon).", "PBEsol relaxation (4 atoms, 2,352 k-points, 5 steps): 71 s on 16 vCPUs (Intel Xeon).", "PBEsol+SOC DFPT electron–phonon coupling with its ground state, Boltzmann resistivity and Eliashberg equations (4 atoms, 9×9×9 k-mesh, 3×3×3 q-mesh, 22×22×22 fine k- and q-mesh): 46 min on 60 vCPUs (Intel Xeon).", "Together these used 46 vCPU-hours."]}}